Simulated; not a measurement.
{"formula": "SrCaRu2Si4", "space_group": "Pm", "property": "Mössbauer parameters", "of": {"nucleus": "99Ru"}, "method": {"name": "r²SCAN", "program": "dft", "known_error": "In our tests its isomer shifts missed 11 measured ones by 0.06 mm/s on average, of a range of 1.9."}, "notes": ["The parameters are for atoms at rest. Velocities are for the γ ray of 89.4 keV. The coupling is eQVzz, for the excited level's tabulated quadrupole moment Q of +231 mb (Stone, IAEA, INDC(NDS)-0833, 2021). A site's number counts its element's sites in the structure's order.", "The isomer shift is against Ru metal, from the density at the nucleus by a straight line that is fitted to the measured shifts of 11 sites. Four of those are complex ions, which we calculated in salts of our own choice. We haven't compared this nucleus's calculated couplings with measured ones."], "values": {"sites": {"Ru1": {"isomer_shift_mm_per_s": -0.26, "quadrupole_coupling_mm_per_s": 0.3, "Vzz_1e21_V_per_m2": 3.88, "asymmetry": 0.53, "Vzz_axis": "along b"}, "Ru2": {"isomer_shift_mm_per_s": -0.29, "quadrupole_coupling_mm_per_s": 0.32, "Vzz_1e21_V_per_m2": 4.14, "asymmetry": 0.14, "Vzz_axis": "along b"}}, "mean_isomer_shift_mm_per_s": -0.28}, "structure": {"cell": {"a": 4.582, "b": 3.994, "c": 8.355, "beta": 102.56}, "sites": [["Sr", "1a", 0, 0, 0], ["Ca", "1b", 0.1582, 0.5, 0.3949], ["Ru", "1a", 0.6969, 0, 0.5796], ["Ru", "1b", 0.456, 0.5, 0.8048], ["Si", "1a", 0.2458, 0, 0.6822], ["Si", "1a", 0.6101, 0, 0.2886], ["Si", "1b", 0.5477, 0.5, 0.1068], ["Si", "1b", 0.9075, 0.5, 0.6997]], "relaxed_in": "r²SCAN", "starting_structure": "a calculated one from the Open Quantum Materials Database"}, "ground_state": {"method": "r²SCAN", "program": "dft", "energy_above_hull_meV_per_atom": 11, "magnetic_order": "none"}, "notes_on_the_results": {"notes": ["By Löwdin's projections, Ru1's d orbitals hold 7.60 electrons, and dxy + dx²−y² − (dxz + dyz)/2 − dz² is −0.07, with z along the axis of Vzz; Ru2's d orbitals hold 7.57 electrons, and dxy + dx²−y² − (dxz + dyz)/2 − dz² is −0.06, with z along the axis of Vzz. These counts move charge from anions to cations, so they compare only between sites with like neighbours, and to about 0.03 electron. A positive imbalance makes Vzz more positive, but uneven p orbitals, which aren't counted, often outweigh it."]}, "run_times": {"this_property": ["r²SCAN single point with electric field gradients, 2 runs (8 atoms): 18 s (1,248 k-points) and 35 s (2,640 k-points) on 16 vCPUs (AMD EPYC).", "r²SCAN single point (8 atoms, 616 k-points): 14 s on 16 vCPUs (AMD EPYC).", "Together these used 18 vCPU-minutes."]}}